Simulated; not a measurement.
{"formula": "Ba6As3IBr2", "space_group": "C2/m", "property": "orbital make-up of the electronic states", "method": {"name": "r²SCAN+rVV10, with Löwdin's projections of the states", "program": "our DFT code", "known_error": "In our tests on 61 crystals, our DFT code and VASP agreed within 0.05 eV on a centre and 1 point on a share nine times in ten, but another choice of orbitals often changes a share by 10 to 60% of itself, and typically moves a centre by 0.1 eV, or by 0.3 for an early metal's d and 0.7 for a metal's p."}, "notes": ["Our DFT code projects the states on free atoms' orbitals, made orthogonal by Löwdin's method, and our own script averages over energy, so counts and shares are approximate.", "A shell's centre is the mean energy of the middle 80% of its filled states, over all its element's atoms, and its marks are the means around their 10% and 90% points. Its count includes its share of the bonds, so a formally empty shell has one too.", "Energies are from the valence-band top, and states are counted down to −17 eV. A shell may have gaps between its marks, so its centre is a mean and needn't be a level. Weight in a distant band can pull a mark far out, and the centre too.", "The shares of the highest filled and the lowest empty state are means over any states that are degenerate with them. Those within 0.3 eV can differ, since a flatter band nearby can outweigh that state.", "The rest of the states lies in shells that aren't named, such as most elements' outer s, or in no orbital, as between the atoms. Most metals' empty p shells aren't projected on, so their neighbours' counts and shares take in part of that weight.", "The empty d shell of Ba is projected on for the shares, and not for the counts.", "The d shell of Ba is wide enough to take in part of the neighbours' states, so its weight in the filled states can be too high.", "These states are calculated without spin–orbit coupling, which would split Ba 5p, Br 4p and I 5p.", "The remaining notes are on the crystal's structure and ground state.", "The gap in r²SCAN+rVV10 is typically 20 to 30% too narrow, by our tests."], "structure": {"cell": {"a": 21.019, "b": 4.778, "c": 9.664, "beta": 104.16}, "sites": [["Ba", "4i", 0.1598, 0, 0.1005], ["Ba", "4i", 0.1761, 0, 0.5662], ["Ba", "4i", 0.4928, 0, 0.7743], ["As", "2a", 0, 0, 0], ["As", "4i", 0.3338, 0, 0.6682], ["I", "2c", 0, 0, 0.5], ["Br", "4i", 0.3329, 0, 0.1664]], "relaxed_in": "r²SCAN+rVV10", "starting_structure": "a calculated one from the Alexandria database"}, "values": {"filled_shells": {"Ba 5p": {"electrons_per_atom": 6.0, "centre_eV": -12.91, "lower_mark_eV": -13.2, "upper_mark_eV": -12.6}, "As 4s": {"electrons_per_atom": 1.8, "centre_eV": -8.29, "lower_mark_eV": -9.6, "upper_mark_eV": -8.2}, "As 4p": {"electrons_per_atom": 5.0, "centre_eV": -0.35, "lower_mark_eV": -1.0, "upper_mark_eV": -0.1}, "I 5p": {"electrons_per_atom": 5.7, "centre_eV": -3.72, "lower_mark_eV": -4.1, "upper_mark_eV": -3.5}, "Br 4p": {"electrons_per_atom": 5.8, "centre_eV": -4.1, "lower_mark_eV": -4.3, "upper_mark_eV": -3.8}}, "shares_within_0.3_eV_of_the_valence_band_top_percent": {"As 4p": 69, "Ba 5d": 26, "the rest": 4}, "shares_within_0.3_eV_of_the_conduction_band_bottom_percent": {"Ba 5d": 94, "As 4p": 1, "the rest": 4}, "shares_of_the_highest_filled_state_percent": {"As 4p": 71, "Ba 5d": 24, "Br 4p": 2, "the rest": 3}, "shares_of_the_lowest_empty_state_percent": {"Ba 5d": 96, "the rest": 3}}, "ground_state": {"method": "r²SCAN+rVV10", "program": "our DFT code", "energy_above_hull_meV_per_atom": 6, "magnetic_order": "none"}, "notes_on_the_results": {"notes": ["The highest energy at which Ba 5p holds most of the states is −12.45 eV, and the next band begins 4.00 eV above that."]}, "run_times": {"this_property": ["Our DFT code, r²SCAN+rVV10 single point with density of states, 2 runs (12 atoms, 108 k-points, 864-point k-mesh for the density of states): 2.3 min each on 16 vCPUs (Intel Xeon).", "Of these, the runs added for the analysis of the shells (methods run: r²SCAN+rVV10) used 37 vCPU-minutes.", "Of these, the runs added for the analysis of the band edges (methods run: r²SCAN+rVV10) used 37 vCPU-minutes.", "A calculation may also rest on runs that weren't added for it."]}}